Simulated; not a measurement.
{"formula": "TiPt3Al2", "space_group": "Pmmm", "property": "magnetic ground state among collinear orders", "method": {"name": "r²SCAN", "program": "dft", "known_error": "On metals with no moment on V to Ni or in an f shell in our tests, it told rightly whether a magnet has a net moment or is an antiferromagnet in 4 of 7, gave moments to 7 of 18 that have no magnetic order, and made weak magnets' moments several times too large. Its competing phases and elements may have used any of our builds. Put on one zero, their energies agreed within 0.13 meV per atom in nine of ten, but about one magnetic run in fifty ended in another state."}, "notes": ["The moments are spins alone, and a site's is that within a sphere whose radius is about 0.4 of its atom's shortest bond.", "The values with spin–orbit coupling rest on a further run, with no atom moved and the spins started along c. All the others leave it out.", "r²SCAN can give a metal moments that are too large, or that the real one lacks, and can choose the wrong order."], "caution": "Some of these results are doubtful; see the notes after them.", "values": {"magnetic_order": "antiferromagnetic", "kind_of_order_is_decided_in_this_method": true, "net_moment_μB_per_formula_unit": 0.0, "site_moments_μB": {"Ti": [0.32, -0.32]}, "with_spin_orbit": {"sizes_of_spin_moments_μB": {"Ti": 0.33}}, "without_it_on_the_same_k_points": {"sizes_of_spin_moments_μB": {"Ti": 0.33}}, "list_of_orders": [{"order": "parallel spins (0.7 μB on Ti)", "energy_meV_per_magnetic_atom": 0}, {"order": "spins opposed in none of the Ti–Ti pairs at 3.01 Å, none at 4.26 Å and all at 9.81 Å (0.7 μB on Ti)", "energy_meV_per_magnetic_atom": 1.5}, {"order": "the ground state's order (spins opposed in 1/4 of the Ti–Ti pairs at 3.01 Å, half at 4.26 Å and none at 9.81 Å)", "energy_meV_per_magnetic_atom": 15.8}, {"order": "spins opposed in half of the Ti–Ti pairs at 3.01 Å, half at 4.26 Å and none at 9.81 Å (0.6 μB on Ti)", "energy_meV_per_magnetic_atom": 36}]}, "structure": {"cell": {"a": 3.277, "b": 5.598, "c": 9.689}, "sites": [["Ti", "2m", 0, 0.2464, 0], ["Pt", "1d", 0.5, 0, 0.5], ["Pt", "1h", 0.5, 0.5, 0.5], ["Pt", "2s", 0.5, 0, 0.1866], ["Pt", "2t", 0.5, 0.5, 0.1849], ["Al", "4u", 0, 0.2506, 0.338]], "relaxed_in": "r²SCAN", "starting_structure": "a calculated one from the Alexandria database"}, "ground_state": {"method": "r²SCAN", "program": "dft", "energy_above_hull_meV_per_atom": 51}, "notes_on_the_results": {"notes": ["By their coarse meshes of k-points, the list's energies can be several meV off.", "The crystal's relaxation began in space group P4/mmm with 6 atoms in the primitive cell, and didn't keep that symmetry.", "Spins are parallel out to 2.76 Å, and opposed in all of the Ti–Ti pairs at 2.84 Å and in none at 3.28 Å. The spins form (010) layers 2.8 Å apart, two up and two down. In the usual tetragonal axes of the undistorted crystal, they are (100) layers.", "This is the lowest state found from nine collinear starts. The list's distances and energies, per Ti, are from rougher runs with fewer k-points, on the structure relaxed from parallel spins. With the two compared states relaxed and with the full k-points, this state lies 108 meV per Ti below parallel spins. The list leaves out further states, from +59 up.", "This order ends lower than in the list, after a relaxation that strains the crystal by up to 8.5% and shifts atoms by up to 0.04 Å.", "This order's structure is far from that of the state with which it's compared, and no relaxation from it ended with parallel spins, so their difference needn't be a coupling of the spins."]}}